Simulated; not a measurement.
{"formula": "Sr4AuN", "space_group": "I4_1/a", "property": "Bader charges", "method": {"name": "r²SCAN, with Bader's analysis of the density", "program": "our DFT code", "known_error": "In our tests on over 100 crystals, our DFT code's and VASP's mean charges of an element differed by 0.01 e in the median, and by about 0.3 e at most, in perchlorates, where our DFT code's match a calculation with all the electrons."}, "notes": ["A Bader charge is not an oxidation state: in a salt it's usually smaller, and in an alloy it also counts how the atoms share the space.", "Our own script averages the atoms' charges, and gives any maximum of the density on a bond between two like atoms of a non-metal or metalloid to those atoms.", "Electrons between the atoms, as in an electride, count as an atom's unless the density has a maximum there.", "The values leave out spin–orbit coupling."], "values": {"mean_charges_e": {"Sr": 1.15, "Au": -2.47, "N": -2.13}, "mean_basin_volumes_Å3": {"Sr": 27.3, "Au": 62.2, "N": 28.8}}, "structure": {"origin_choice": 2, "cell": {"a": 7.193, "c": 15.477}, "sites": [["Sr", "16f", 0.1562, 0.0038, 0.7036], ["Au", "4a", 0, 0.25, 0.125], ["N", "4b", 0, 0.25, 0.625]], "relaxed_in": "r²SCAN", "starting_structure": "a calculated one from the Alexandria database"}, "ground_state": {"method": "r²SCAN", "program": "our DFT code", "energy_above_hull_meV_per_atom": 102, "magnetic_order": "none"}, "run_times": {"this_property": ["Our DFT code, r²SCAN single point with Bader charges (12 atoms, 245 k-points): 10 s on 16 vCPUs (Intel Xeon)."]}}